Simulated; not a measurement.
{"material": "Rh₂Ge on AlGaN₂(000-1)", "family": "contacts to nitride semiconductors", "design": {"semiconductor": "AlGaN2", "face": "(000-1)", "contact": "Rh2Ge"}, "name": "Rh₂Ge on AlGaN₂(000-1)", "semiconductor": "AlGaN2", "semiconductor_face": "(000-1)", "contact": "Rh2Ge", "contact_structure": "Co₂Si type", "contact_space_group": "Pnma", "spin": "none, so any magnetic order is left out", "terminating_element": null, "segregated_element": null, "method": "Periodic cells of alternating semiconductor and contact, each with two interfaces and its own orientation of the contact, which takes the strain. The learned potential PET-MAD chose each cell's endings and arrangement. Our DFT code then relaxed all but the semiconductor's middle in r²SCAN (PAW, 480 eV). A barrier joins r²SCAN's Fermi level to the bulk's HSE06 band edges through the electrostatic potential in that middle, with spin–orbit coupling in the valence edge. It is the named face's, and the interface energy is the mean of that face's and the opposite one's. The interface energy is against the bulk semiconductor and the strained contact, whose strain energy is the learned potential's, at the chemical potentials given, which are in the middle of any range that is left free, and against the pure element for any added atoms. That with no reservoir has each cell at the potentials that favour it least, of those that the two crystals allow with the difference between the two mixed elements held as given. A relaxation has settled once its forces are under 0.12 eV/Å and the next step promises under 0.03 eV, or once they are under 0.35 eV/Å and two steps have gained under 0.03 eV.", "check_against_measurements": {"summary": "This method failed its comparison with measurements on such contacts. Against published electron barriers of 13 contacts on GaN and AlN, it was 1.16 eV off (root mean square), though studies of n-type and p-type layers differ by more than that among themselves. Within one study, the difference between two contacts was 1.00 eV off, which is worse than the 0.42 eV of predicting none. AlGaN₂, BN, most compounds and interface energies are unchecked. That comparison came before the search was made to favour stoichiometric faces, and a rerun of most of its cases was still worse than predicting none. The calculated gaps of GaN and AlN are 3.15 and 5.61 eV, against a measured 3.43 (Liu et al., MRS Proceedings) and 6.02 (Physical Review B 82, 075208, 2010). So these values are this method's, and aren't known to be a real contact's.", "properties": {}}, "notes": ["across this face the ordered alloy is a stack of pure planes, and each face is tried with only three of its four endings, so which parent compound's layer the contact meets, and a surplus of up to a plane, needn't be a preference", "on this polar face the barrier is rough, as the potential's slope in the semiconductor's middle is followed in a straight line to the face", "every interface is clean and at 0 K; the search lets the outer 3 to 4 Å of each crystal mix, which for a reactive metal can take up most or all of the contact, as that may be only 11 Å thick", "the search is short and can miss the lowest arrangement, and the barriers have no image lowering or band bending", "the k-mesh is shifted to leave out the zone's centre, so states at a band's very edge aren't sampled; a negative barrier means that the Fermi level lies in the band, and its size is rough", "VASP supplied the band edges' small steps from the k-mesh to the true extrema, and the spin–orbit shift", "the two mixed elements' chemical potentials differ as the energies of formation of AlN and GaN do, or as nearly as the contact allows", "in choosing the cells, any more or less N than a stoichiometric face has was priced at whichever end of the semiconductor's range of chemical potentials favours it least", "AlGaN₂ is an ordered crystal, which stands for the alloy with equal parts", "the search could add or remove outer atoms, so the element that meets the contact needn't be the one that usually ends this face"], "electron_barrier_eV": 2.54, "hole_barrier_eV": 1.64, "hse06_band_gap_eV": 4.18, "interface_energy_J_per_m2": 2.15, "interface_energy_with_no_reservoir_J_per_m2": 2.35, "values_are": "means over the cells", "cells_without_a_result": 0, "barrier_standard_error_eV": 0.19, "barrier_standard_error_is": "from the 0.27 eV by which such a contact's cells usually scatter", "chemical_potentials_against_the_elements_eV": {"Al": -2.6, "Ga": -0.65, "N": -0.65, "Rh": -0.35, "Ge": -0.7}, "cells": [{"contact_face": "(001)", "contact_strains_percent": [4.6, -0.8], "area_angstrom2": 68.5, "formula": "Al40Ga32Ge24N72Rh45", "electron_barrier_eV": 2.68, "hole_barrier_eV": 1.5, "interface_energy_J_per_m2": 2.19, "rough_electron_barrier_at_the_opposite_face_eV": 1.73, "k_mesh": [6, 2, 1], "largest_force_eV_per_angstrom": 0.085, "relaxation_settled": true, "thickest_mixed_layer_angstrom": 0.0, "contact_atoms": 69, "contact_atoms_over_3.6_angstrom_from_the_semiconductors": 49, "structure_from_the_learned_potential": {"lattice_angstrom": [[4.718, 2.724, 0.0], [-6.291, 10.896, 0.0], [-3.034, 2.486, 37.848]], "species": ["Rh", "Rh", "Rh", "Ge", "Ge", "Ge", "Rh", "Rh", "Rh", "Rh", "Rh", "Rh", "Ge", "Ge", "Ge", "Rh", "Rh", "Rh", "Al", "Al", "Al", "Al", "Al", "Al", "Al", "Al", "N", "N", "N", "N", "N", "N", "N", "N", "Ga", "Ga", "Ga", "Ga", "Ga", "Ga", "Ga", "Ga", "N", "N", "N", "N", "N", "N", "N", "N", "Al", "Al", "Al", "Al", "Al", "Al", "Al", "Al", "N", "N", "N", "N", "N", "N", "N", "N", "Ga", "Ga", "Ga", "Ga", "Ga", "Ga", "Ga", "Ga", "N", "N", "N", "N", "N", "N", "N", "N", "Al", "Al", "Al", "Al", "Al", "Al", "Al", "Al", "N", "N", "N", "N", "N", "N", "N", "N", "Ga", "Ga", "Ga", "Ga", "Ga", "Ga", "Ga", "Ga", "N", "N", "N", "N", "N", "N", "N", "N", "Al", "Al", "Al", "Al", "Al", "Al", "Al", "Al", "N", "N", "N", "N", "N", "N", "N", "N", "Ga", "Ga", "Ga", "Ga", "Ga", "Ga", "Ga", "Ga", "N", "N", "N", "N", "N", "N", "N", "N", "Al", "Al", "Al", "Al", "Al", "Al", "Al", "Al", "N", "N", "N", "N", "N", "N", "N", "N", "Ge", "Ge", "Rh", "Ge", "Rh", "Rh", "Rh", "Rh", "Rh", "Ge", "Ge", "Ge", "Rh", "Rh", "Rh", "Rh", "Rh", "Rh", "Ge", "Ge", "Ge", "Rh", "Rh", "Rh", "Rh", "Rh", "Rh", "Ge", "Ge", "Ge", "Rh", "Rh", "Rh", "Rh", "Rh", "Rh", "Ge", "Ge", "Ge", "Rh", "Rh", "Rh", "Rh", "Rh", "Rh", "Ge", "Ge", "Ge", "Rh", "Rh", "Rh"], "cartesian_positions_angstrom": [[-3.455, 8.336, -15.262], [0.763, 1.023, -15.27], [-1.318, 4.689, -15.256], [0.907, 3.509, -14.511], [-1.229, 7.215, -14.497], [-3.372, 10.775, -14.502], [-1.334, 11.949, -14.37], [2.971, 4.754, -14.286], [0.884, 8.374, -14.285], [0.402, 5.682, -13.198], [2.45, 2.007, -13.127], [-1.761, 9.299, -13.119], [-0.173, 0.582, -13.022], [-4.306, 7.735, -13.021], [-2.24, 4.158, -12.98], [-4.453, 10.141, -12.441], [-0.092, 3.083, -12.319], [-2.096, 6.553, -12.315], [0.029, 5.462, -10.665], [1.663, 2.644, -10.565], [-1.595, 8.284, -10.56], [-6.23, 10.878, -10.444], [-4.701, 8.228, -10.442], [-3.163, 10.881, -10.458], [3.138, 5.418, -10.405], [1.545, 8.176, -10.403], [-1.54, 6.383, -10.011], [0.043, 3.642, -10.013], [1.571, 6.352, -9.927], [3.169, 3.609, -9.914], [-0.006, 9.107, -9.913], [-1.588, 11.793, -9.9], [-4.705, 11.805, -9.822], [-3.136, 9.084, -9.82], [1.566, 6.35, -7.937], [3.148, 3.614, -7.925], [-0.012, 9.089, -7.924], [-1.566, 6.37, -7.958], [-1.581, 11.798, -7.901], [0.017, 3.628, -7.959], [1.576, 0.908, -7.876], [-3.142, 9.08, -7.874], [-3.14, 5.451, -7.319], [-1.565, 2.725, -7.32], [-0.008, 5.442, -7.321], [1.569, 2.737, -7.275], [-1.562, 8.16, -7.274], [-0.007, 10.892, -7.265], [4.713, 2.718, -7.265], [-3.143, 10.896, -7.243], [0.0, 10.893, -5.363], [-3.141, 10.897, -5.352], [1.577, 8.171, -5.392], [-1.567, 8.165, -5.368], [3.149, 5.449, -5.392], [-0.003, 5.445, -5.39], [-0.001, 0.0, -5.364], [1.571, 2.731, -5.369], [-1.569, 11.805, -4.805], [-4.72, 11.808, -4.812], [0.005, 9.073, -4.818], [-3.141, 9.074, -4.812], [1.571, 6.353, -4.837], [-1.572, 6.348, -4.823], [3.143, 3.637, -4.818], [-0.005, 3.634, -4.823], [-1.573, 11.804, -2.846], [-4.718, 11.804, -2.846], [0.0, 9.08, -2.846], [-3.145, 9.08, -2.846], [1.573, 6.356, -2.846], [-1.573, 6.356, -2.846], [3.145, 3.632, -2.846], [0.0, 3.632, -2.846], [0.0, 10.896, -2.178], [-3.145, 10.896, -2.178], [1.573, 8.172, -2.178], [-1.573, 8.172, -2.178], [3.145, 5.448, -2.178], [0.0, 5.448, -2.178], [0.0, 0.0, -2.178], [1.573, 2.724, -2.178], [0.0, 10.896, -0.286], [-3.145, 10.896, -0.286], [1.573, 8.172, -0.286], [-1.573, 8.172, -0.286], [3.145, 5.448, -0.286], [0.0, 5.448, -0.286], [0.0, 0.0, -0.286], [1.573, 2.724, -0.286], [-1.573, 11.804, 0.286], [-4.718, 11.804, 0.286], [0.0, 9.08, 0.286], [-3.145, 9.08, 0.286], [1.573, 6.356, 0.286], [-1.573, 6.356, 0.286], [3.145, 3.632, 0.286], [0.0, 3.632, 0.286], [-1.573, 11.804, 2.252], [-4.718, 11.804, 2.252], [0.0, 9.08, 2.252], [-3.145, 9.08, 2.252], [1.573, 6.356, 2.252], [-1.573, 6.356, 2.252], [3.145, 3.632, 2.252], [0.0, 3.632, 2.252], [0.0, 10.896, 2.919], [-3.145, 10.896, 2.919], [1.573, 8.172, 2.919], [-1.573, 8.172, 2.919], [3.145, 5.448, 2.919], [0.0, 5.448, 2.919], [0.0, 0.0, 2.919], [1.573, 2.724, 2.919], [0.0, 10.896, 4.813], [-3.146, 10.895, 4.808], [1.576, 8.173, 4.814], [-1.57, 8.175, 4.818], [3.146, 5.448, 4.813], [0.004, 5.448, 4.818], [-0.0, -0.0, 4.819], [1.573, 2.724, 4.808], [-1.578, 11.799, 5.384], [-4.714, 11.807, 5.388], [0.005, 9.083, 5.389], [-3.148, 9.083, 5.387], [1.578, 6.357, 5.39], [-1.571, 6.356, 5.383], [3.139, 3.631, 5.385], [0.002, 3.627, 5.389], [1.581, 0.913, 7.35], [-3.152, 9.084, 7.351], [-0.001, 3.625, 7.352], [-1.572, 6.357, 7.348], [3.131, 3.629, 7.347], [0.013, 9.09, 7.358], [-1.584, 11.793, 7.346], [1.588, 6.364, 7.359], [0.002, 0.002, 7.953], [-1.57, 8.182, 7.986], [0.009, 5.448, 7.987], [-4.729, 8.19, 8.02], [-1.564, 2.708, 8.021], [-3.139, 5.453, 8.033], [-3.154, 10.887, 8.052], [1.561, 2.722, 8.052], [-1.602, 13.601, 9.819], [0.031, 5.495, 9.868], [-1.518, 8.176, 9.868], [-0.052, 10.929, 9.923], [3.149, 5.387, 9.925], [-3.123, 5.461, 9.956], [-3.12, 10.889, 9.962], [1.581, 2.748, 9.962], [-1.533, 6.378, 10.406], [0.009, 9.12, 10.414], [1.612, 6.344, 10.414], [-1.621, 11.855, 10.461], [3.168, 3.563, 10.462], [-4.737, 11.792, 10.474], [-0.029, 3.675, 10.492], [-3.124, 9.032, 10.493], [-0.7, 4.152, 12.257], [-3.054, 8.209, 12.258], [3.863, 2.252, 12.319], [1.212, 0.705, 12.336], [-1.276, 6.53, 12.535], [-0.299, 9.438, 12.48], [1.735, 5.936, 12.483], [-4.607, 9.488, 13.595], [-0.383, 2.174, 13.6], [-1.992, 11.008, 13.654], [2.24, 3.676, 13.65], [0.551, 7.592, 13.77], [2.18, 1.257, 14.487], [-2.032, 8.611, 14.486], [0.155, 4.837, 14.487], [2.428, 6.37, 15.135], [0.422, 9.827, 15.136], [4.525, 2.617, 15.176], [-2.19, 6.012, 15.831], [-4.272, 9.643, 15.986], [-0.08, 2.388, 15.988], [-0.124, 7.197, 16.094], [-2.146, 10.879, 16.149], [2.059, 3.606, 16.143], [-2.675, 8.143, 17.21], [1.494, 0.87, 17.232], [-0.58, 4.521, 17.212], [-0.54, 9.357, 17.39], [3.631, 2.101, 17.424], [1.543, 5.757, 17.387], [-3.097, 5.478, 18.149], [-5.188, 9.102, 18.214], [-1.008, 1.86, 18.212], [-0.742, 6.844, 18.858], [-2.829, 10.472, 18.874], [1.363, 3.215, 18.859], [-2.911, 8.01, 19.657], [1.285, 0.736, 19.677], [-0.824, 4.385, 19.66], [-0.311, 9.503, 19.842], [3.868, 2.235, 19.862], [1.764, 5.877, 19.846], [-2.446, 5.872, 20.908], [-4.524, 9.485, 20.93], [-0.318, 2.248, 20.906], [0.162, 7.372, 21.128], [-1.92, 10.989, 21.132], [2.27, 3.747, 21.103], [-2.005, 8.528, 21.912], [2.182, 1.225, 21.938], [0.046, 4.917, 21.927]]}, "structure_relaxed_in_r2scan": {"lattice_angstrom": [[4.718, 2.724, 0.0], [-6.291, 10.896, 0.0], [-3.041, 2.481, 37.858]], "species": ["Rh", "Rh", "Rh", "Ge", "Ge", "Ge", "Rh", "Rh", "Rh", "Rh", "Rh", "Rh", "Ge", "Ge", "Ge", "Rh", "Rh", "Rh", "Al", "Al", "Al", "Al", "Al", "Al", "Al", "Al", "N", "N", "N", "N", "N", "N", "N", "N", "Ga", "Ga", "Ga", "Ga", "Ga", "Ga", "Ga", "Ga", "N", "N", "N", "N", "N", "N", "N", "N", "Al", "Al", "Al", "Al", "Al", "Al", "Al", "Al", "N", "N", "N", "N", "N", "N", "N", "N", "Ga", "Ga", "Ga", "Ga", "Ga", "Ga", "Ga", "Ga", "N", "N", "N", "N", "N", "N", "N", "N", "Al", "Al", "Al", "Al", "Al", "Al", "Al", "Al", "N", "N", "N", "N", "N", "N", "N", "N", "Ga", "Ga", "Ga", "Ga", "Ga", "Ga", "Ga", "Ga", "N", "N", "N", "N", "N", "N", "N", "N", "Al", "Al", "Al", "Al", "Al", "Al", "Al", "Al", "N", "N", "N", "N", "N", "N", "N", "N", "Ga", "Ga", "Ga", "Ga", "Ga", "Ga", "Ga", "Ga", "N", "N", "N", "N", "N", "N", "N", "N", "Al", "Al", "Al", "Al", "Al", "Al", "Al", "Al", "N", "N", "N", "N", "N", "N", "N", "N", "Ge", "Ge", "Rh", "Ge", "Rh", "Rh", "Rh", "Rh", "Rh", "Ge", "Ge", "Ge", "Rh", "Rh", "Rh", "Rh", "Rh", "Rh", "Ge", "Ge", "Ge", "Rh", "Rh", "Rh", "Rh", "Rh", "Rh", "Ge", "Ge", "Ge", "Rh", "Rh", "Rh", "Rh", "Rh", "Rh", "Ge", "Ge", "Ge", "Rh", "Rh", "Rh", "Rh", "Rh", "Rh", "Ge", "Ge", "Ge", "Rh", "Rh", "Rh"], "cartesian_positions_angstrom": [[-3.468, 8.335, -15.26], [0.758, 1.017, -15.272], [-1.333, 4.684, -15.264], [0.861, 3.494, -14.508], [-1.269, 7.185, -14.496], [-3.376, 10.772, -14.505], [-1.348, 11.943, -14.382], [2.935, 4.724, -14.305], [0.834, 8.363, -14.298], [0.379, 5.673, -13.219], [2.445, 2.018, -13.134], [-1.757, 9.292, -13.118], [-0.195, 0.572, -13.046], [-4.331, 7.725, -13.039], [-2.272, 4.14, -13.017], [-4.458, 10.144, -12.468], [-0.132, 3.055, -12.343], [-2.146, 6.536, -12.337], [0.034, 5.467, -10.684], [1.663, 2.647, -10.593], [-1.594, 8.289, -10.588], [-6.226, 10.891, -10.448], [-4.689, 8.227, -10.446], [-3.164, 10.882, -10.496], [3.151, 5.421, -10.41], [1.552, 8.188, -10.407], [-1.535, 6.39, -9.979], [0.05, 3.647, -9.98], [1.582, 6.36, -9.921], [3.168, 3.61, -9.905], [-0.008, 9.109, -9.9], [-1.586, 11.795, -9.904], [-4.7, 11.812, -9.816], [-3.131, 9.091, -9.812], [1.568, 6.352, -7.952], [3.146, 3.616, -7.938], [-0.013, 9.088, -7.935], [-1.562, 6.372, -7.978], [-1.581, 11.799, -7.927], [0.02, 3.633, -7.979], [1.579, 0.912, -7.892], [-3.139, 9.083, -7.89], [-3.136, 5.454, -7.308], [-1.561, 2.728, -7.309], [-0.005, 5.444, -7.307], [1.569, 2.739, -7.264], [-1.562, 8.16, -7.263], [-0.007, 10.895, -7.261], [4.715, 2.718, -7.263], [-3.14, 10.899, -7.238], [-0.001, 10.894, -5.372], [-3.142, 10.898, -5.359], [1.577, 8.173, -5.398], [-1.567, 8.165, -5.373], [3.149, 5.45, -5.398], [-0.002, 5.446, -5.397], [-0.002, -0.001, -5.372], [1.57, 2.732, -5.374], [-1.569, 11.806, -4.797], [-4.72, 11.809, -4.805], [0.006, 9.076, -4.81], [-3.142, 9.076, -4.804], [1.572, 6.355, -4.826], [-1.571, 6.35, -4.813], [3.145, 3.638, -4.81], [-0.004, 3.636, -4.813], [-1.573, 11.804, -2.846], [-4.718, 11.804, -2.846], [0.0, 9.08, -2.846], [-3.145, 9.08, -2.846], [1.573, 6.356, -2.846], [-1.573, 6.356, -2.846], [3.145, 3.632, -2.846], [0.0, 3.632, -2.846], [0.0, 10.896, -2.178], [-3.145, 10.896, -2.178], [1.573, 8.172, -2.178], [-1.573, 8.172, -2.178], [3.145, 5.448, -2.178], [0.0, 5.448, -2.178], [0.0, 0.0, -2.178], [1.573, 2.724, -2.178], [0.0, 10.896, -0.286], [-3.145, 10.896, -0.286], [1.573, 8.172, -0.286], [-1.573, 8.172, -0.286], [3.145, 5.448, -0.286], [0.0, 5.448, -0.286], [0.0, 0.0, -0.286], [1.573, 2.724, -0.286], [-1.573, 11.804, 0.286], [-4.718, 11.804, 0.286], [0.0, 9.08, 0.286], [-3.145, 9.08, 0.286], [1.573, 6.356, 0.286], [-1.573, 6.356, 0.286], [3.145, 3.632, 0.286], [0.0, 3.632, 0.286], [-1.573, 11.804, 2.252], [-4.718, 11.804, 2.252], [0.0, 9.08, 2.252], [-3.145, 9.08, 2.252], [1.573, 6.356, 2.252], [-1.573, 6.356, 2.252], [3.145, 3.632, 2.252], [0.0, 3.632, 2.252], [0.0, 10.896, 2.919], [-3.145, 10.896, 2.919], [1.573, 8.172, 2.919], [-1.573, 8.172, 2.919], [3.145, 5.448, 2.919], [0.0, 5.448, 2.919], [0.0, 0.0, 2.919], [1.573, 2.724, 2.919], [-0.002, 10.896, 4.817], [-3.149, 10.895, 4.812], [1.572, 8.173, 4.818], [-1.573, 8.175, 4.821], [3.142, 5.448, 4.817], [0.001, 5.449, 4.821], [-0.003, -0.0, 4.822], [1.569, 2.724, 4.812], [-1.58, 11.8, 5.38], [-4.715, 11.807, 5.382], [0.002, 9.084, 5.386], [-3.15, 9.083, 5.382], [1.576, 6.358, 5.386], [-1.574, 6.356, 5.377], [3.137, 3.63, 5.38], [-0.001, 3.628, 5.382], [1.579, 0.914, 7.348], [-3.158, 9.084, 7.35], [-0.006, 3.624, 7.351], [-1.578, 6.356, 7.344], [3.126, 3.628, 7.345], [0.008, 9.091, 7.36], [-1.589, 11.794, 7.345], [1.584, 6.362, 7.36], [0.001, 0.004, 7.945], [-1.576, 8.179, 7.976], [0.002, 5.446, 7.976], [-4.734, 8.191, 8.011], [-1.567, 2.705, 8.011], [-3.144, 5.452, 8.018], [-3.158, 10.887, 8.04], [1.556, 2.722, 8.041], [-1.604, 13.606, 9.814], [0.018, 5.493, 9.866], [-1.528, 8.172, 9.866], [-0.058, 10.928, 9.922], [3.14, 5.388, 9.922], [-3.135, 5.458, 9.948], [-3.128, 10.885, 9.958], [1.568, 2.75, 9.959], [-1.543, 6.377, 10.405], [-0.003, 9.12, 10.399], [1.602, 6.34, 10.4], [-1.631, 11.861, 10.454], [3.162, 3.56, 10.454], [-4.741, 11.794, 10.463], [-0.043, 3.679, 10.48], [-3.129, 9.027, 10.48], [-0.683, 4.13, 12.265], [-3.058, 8.25, 12.265], [3.882, 2.242, 12.288], [1.214, 0.703, 12.33], [-1.308, 6.514, 12.528], [-0.276, 9.427, 12.48], [1.727, 5.949, 12.481], [-4.636, 9.485, 13.604], [-0.399, 2.144, 13.6], [-2.002, 11.022, 13.695], [2.251, 3.657, 13.694], [0.512, 7.566, 13.794], [2.171, 1.26, 14.468], [-2.039, 8.658, 14.46], [0.182, 4.807, 14.458], [2.448, 6.399, 15.126], [0.472, 9.823, 15.126], [4.53, 2.622, 15.191], [-2.174, 6.014, 15.857], [-4.269, 9.636, 15.994], [-0.089, 2.389, 15.99], [-0.127, 7.194, 16.105], [-2.148, 10.874, 16.173], [2.04, 3.604, 16.173], [-2.652, 8.159, 17.224], [1.497, 0.872, 17.237], [-0.558, 4.529, 17.224], [-0.517, 9.376, 17.356], [3.627, 2.102, 17.418], [1.565, 5.769, 17.36], [-3.098, 5.48, 18.156], [-5.202, 9.105, 18.217], [-1.016, 1.851, 18.209], [-0.741, 6.844, 18.858], [-2.841, 10.477, 18.879], [1.352, 3.206, 18.879], [-2.901, 8.014, 19.665], [1.284, 0.738, 19.683], [-0.823, 4.389, 19.665], [-0.3, 9.513, 19.807], [3.876, 2.241, 19.852], [1.774, 5.885, 19.817], [-2.46, 5.865, 20.909], [-4.541, 9.474, 20.927], [-0.336, 2.239, 20.912], [0.158, 7.373, 21.13], [-1.927, 10.984, 21.14], [2.264, 3.745, 21.112], [-2.001, 8.534, 21.898], [2.174, 1.224, 21.924], [0.049, 4.918, 21.907]]}}, {"contact_face": "(100)", "contact_strains_percent": [3.8, -4.9], "area_angstrom2": 60.0, "formula": "Al35Ga28Ge24N63Rh42", "electron_barrier_eV": 2.4, "hole_barrier_eV": 1.79, "interface_energy_J_per_m2": 2.11, "rough_electron_barrier_at_the_opposite_face_eV": 1.47, "k_mesh": [4, 4, 1], "largest_force_eV_per_angstrom": 0.112, "relaxation_settled": true, "thickest_mixed_layer_angstrom": 0.0, "contact_atoms": 66, "contact_atoms_over_3.6_angstrom_from_the_semiconductors": 50, "structure_from_the_learned_potential": {"lattice_angstrom": [[6.291, 5.448, 0.0], [-7.864, 2.724, 0.0], [0.69, -2.755, 39.114]], "species": ["Ge", "Ge", "Rh", "Rh", "Rh", "Rh", "Rh", "Rh", "Rh", "Rh", "Ge", "Ge", "Ge", "Ge", "Rh", "Rh", "Al", "Al", "Al", "Al", "Al", "Al", "Al", "N", "N", "N", "N", "N", "N", "N", "Ga", "Ga", "Ga", "Ga", "Ga", "Ga", "Ga", "N", "N", "N", "N", "N", "N", "N", "Al", "Al", "Al", "Al", "Al", "Al", "Al", "N", "N", "N", "N", "N", "N", "N", "Ga", "Ga", "Ga", "Ga", "Ga", "Ga", "Ga", "N", "N", "N", "N", "N", "N", "N", "Al", "Al", "Al", "Al", "Al", "Al", "Al", "N", "N", "N", "N", "N", "N", "N", "Ga", "Ga", "Ga", "Ga", "Ga", "Ga", "Ga", "N", "N", "N", "N", "N", "N", "N", "Al", "Al", "Al", "Al", "Al", "Al", "Al", "N", "N", "N", "N", "N", "N", "N", "Ga", "Ga", "Ga", "Ga", "Ga", "Ga", "Ga", "N", "N", "N", "N", "N", "N", "N", "Al", "Al", "Al", "Al", "Al", "Al", "Al", "N", "N", "N", "N", "N", "N", "N", "Ge", "Ge", "Ge", "Ge", "Rh", "Rh", "Rh", "Rh", "Rh", "Rh", "Rh", "Rh", "Ge", "Ge", "Ge", "Ge", "Rh", "Rh", "Rh", "Rh", "Rh", "Rh", "Rh", "Rh", "Ge", "Ge", "Ge", "Ge", "Rh", "Rh", "Rh", "Rh", "Rh", "Rh", "Rh", "Rh", "Ge", "Ge", "Ge", "Ge", "Rh", "Rh", "Rh", "Rh", "Rh", "Rh", "Rh", "Rh", "Ge", "Ge"], "cartesian_positions_angstrom": [[-5.041, 3.934, -15.462], [-1.87, 6.692, -15.402], [4.451, 5.858, -15.355], [1.326, 3.052, -15.318], [-3.649, 2.251, -14.344], [-0.421, 5.01, -14.31], [-3.997, 6.143, -14.109], [-7.24, 3.251, -14.114], [-1.153, 2.413, -13.124], [2.065, 5.258, -12.907], [-2.608, 4.318, -13.06], [0.564, 7.135, -12.968], [1.162, 3.029, -12.936], [4.48, 5.566, -12.881], [-5.003, 4.019, -12.648], [-1.739, 6.539, -12.316], [-1.53, 2.706, -10.593], [3.096, 5.436, -10.499], [-3.188, 5.4, -10.496], [-4.726, 2.781, -10.458], [0.073, 5.44, -10.554], [1.64, 2.674, -10.436], [6.264, 5.447, -10.402], [-1.557, 6.306, -9.977], [0.039, 3.63, -9.968], [-1.599, 0.906, -9.917], [1.57, 6.399, -9.903], [-3.103, 3.602, -9.913], [3.166, 3.63, -9.882], [-6.332, 3.611, -9.84], [0.003, 3.632, -7.963], [-1.588, 0.916, -7.931], [-3.125, 3.62, -7.93], [1.57, 6.368, -7.919], [3.152, 3.637, -7.906], [-6.296, 3.63, -7.867], [-1.573, 6.342, -7.899], [0.001, 5.442, -7.296], [-0.019, -0.011, -7.287], [-3.142, 5.438, -7.287], [1.569, 2.734, -7.282], [-4.708, 2.73, -7.275], [-1.556, 2.724, -7.287], [3.139, 5.454, -7.28], [-4.713, 2.723, -5.369], [-3.144, 5.443, -5.372], [-1.566, 2.725, -5.377], [0.002, 5.444, -5.376], [-0.005, -0.002, -5.37], [1.571, 2.729, -5.374], [3.147, 5.451, -5.373], [-6.292, 3.632, -4.823], [3.147, 3.632, -4.819], [-3.142, 3.629, -4.816], [-1.572, 6.353, -4.821], [-1.573, 0.91, -4.816], [0.001, 3.633, -4.814], [1.571, 6.353, -4.817], [-6.291, 3.632, -2.846], [3.145, 3.632, -2.846], [-3.145, 3.632, -2.846], [-1.573, 6.356, -2.846], [-1.573, 0.908, -2.846], [0.0, 3.632, -2.846], [1.573, 6.356, -2.846], [-4.718, 2.724, -2.178], [-3.145, 5.448, -2.178], [-1.573, 2.724, -2.178], [0.0, 5.448, -2.178], [0.0, 0.0, -2.178], [1.573, 2.724, -2.178], [3.145, 5.448, -2.178], [-4.718, 2.724, -0.286], [-3.145, 5.448, -0.286], [-1.573, 2.724, -0.286], [0.0, 5.448, -0.286], [0.0, 0.0, -0.286], [1.573, 2.724, -0.286], [3.145, 5.448, -0.286], [-6.291, 3.632, 0.286], [3.145, 3.632, 0.286], [-3.145, 3.632, 0.286], [-1.573, 6.356, 0.286], [-1.573, 0.908, 0.286], [0.0, 3.632, 0.286], [1.573, 6.356, 0.286], [-6.291, 3.632, 2.252], [3.145, 3.632, 2.252], [-3.145, 3.632, 2.252], [-1.573, 6.356, 2.252], [-1.573, 0.908, 2.252], [0.0, 3.632, 2.252], [1.573, 6.356, 2.252], [-4.718, 2.724, 2.919], [-3.145, 5.448, 2.919], [-1.573, 2.724, 2.919], [0.0, 5.448, 2.919], [0.0, 0.0, 2.919], [1.573, 2.724, 2.919], [3.145, 5.448, 2.919], [-4.717, 2.726, 4.81], [-3.146, 5.449, 4.815], [-1.57, 2.723, 4.809], [0.003, 5.448, 4.81], [0.002, 0.001, 4.812], [1.571, 2.726, 4.808], [3.144, 5.447, 4.809], [-6.289, 3.638, 5.388], [3.136, 3.632, 5.396], [-3.142, 3.628, 5.38], [-1.569, 6.354, 5.382], [-1.576, 0.906, 5.386], [0.001, 3.632, 5.398], [1.575, 6.356, 5.391], [-1.57, 0.904, 7.341], [-3.146, 3.623, 7.336], [-6.288, 3.65, 7.348], [-1.565, 6.354, 7.34], [0.003, 3.634, 7.361], [1.58, 6.362, 7.35], [3.125, 3.628, 7.36], [-3.153, 5.445, 7.967], [-7.857, 2.728, 7.982], [-4.724, 2.729, 8.005], [-1.57, 2.718, 8.02], [0.016, 5.452, 8.024], [3.151, 5.446, 8.038], [1.554, 2.728, 8.083], [-3.125, 5.416, 9.841], [-1.521, 8.155, 9.86], [-1.59, 2.728, 9.906], [-4.729, 2.766, 9.901], [0.016, 5.492, 9.916], [3.159, 5.442, 9.924], [1.516, 2.698, 10.006], [-1.593, 6.349, 10.352], [-3.146, 3.625, 10.401], [-1.529, 0.896, 10.469], [3.133, 3.597, 10.462], [-6.296, 3.611, 10.508], [1.618, 6.384, 10.491], [-0.058, 3.695, 10.548], [3.542, 3.333, 12.303], [-1.116, 0.612, 12.334], [-0.725, 4.076, 12.386], [1.863, 6.873, 12.382], [-1.856, 6.384, 12.439], [-3.242, 3.817, 12.509], [-6.388, 3.031, 12.646], [3.245, 5.339, 13.705], [0.032, 2.263, 13.719], [0.211, 5.9, 13.964], [-5.072, 5.103, 14.394], [-1.888, 7.854, 14.799], [-1.934, 1.665, 15.052], [1.392, 4.17, 15.162], [-2.721, 5.572, 14.954], [-5.774, 2.902, 15.149], [-1.096, 3.92, 15.588], [2.073, 6.627, 15.841], [0.71, 1.873, 16.417], [3.755, 4.441, 16.383], [-0.536, 6.384, 16.708], [-3.722, 3.788, 16.6], [1.19, 4.419, 17.57], [-1.967, 1.677, 17.468], [2.755, 2.596, 17.823], [5.874, 5.324, 17.702], [-1.22, 3.98, 18.037], [1.962, 6.724, 18.236], [-2.731, 5.797, 18.434], [-5.926, 3.053, 18.403], [0.208, 2.342, 19.205], [3.402, 5.047, 19.206], [-0.136, 5.922, 19.473], [-3.252, 3.221, 19.457], [2.848, 2.493, 20.265], [5.996, 5.21, 20.216], [1.287, 4.274, 20.585], [-1.83, 1.568, 20.607], [-2.646, 5.662, 20.888], [-5.789, 2.944, 20.858], [-1.084, 3.856, 21.228], [2.071, 6.583, 21.16], [0.62, 1.836, 21.962], [3.779, 4.606, 21.946], [-0.524, 6.426, 22.182], [-3.697, 3.71, 22.208], [1.152, 4.38, 23.049], [-2.02, 1.693, 23.111], [2.741, 2.626, 23.505], [5.898, 5.39, 23.352]]}, "structure_relaxed_in_r2scan": {"lattice_angstrom": [[6.291, 5.448, 0.0], [-7.864, 2.724, 0.0], [0.71, -2.703, 39.092]], "species": ["Ge", "Ge", "Rh", "Rh", "Rh", "Rh", "Rh", "Rh", "Rh", "Rh", "Ge", "Ge", "Ge", "Ge", "Rh", "Rh", "Al", "Al", "Al", "Al", "Al", "Al", "Al", "N", "N", "N", "N", "N", "N", "N", "Ga", "Ga", "Ga", "Ga", "Ga", "Ga", "Ga", "N", "N", "N", "N", "N", "N", "N", "Al", "Al", "Al", "Al", "Al", "Al", "Al", "N", "N", "N", "N", "N", "N", "N", "Ga", "Ga", "Ga", "Ga", "Ga", "Ga", "Ga", "N", "N", "N", "N", "N", "N", "N", "Al", "Al", "Al", "Al", "Al", "Al", "Al", "N", "N", "N", "N", "N", "N", "N", "Ga", "Ga", "Ga", "Ga", "Ga", "Ga", "Ga", "N", "N", "N", "N", "N", "N", "N", "Al", "Al", "Al", "Al", "Al", "Al", "Al", "N", "N", "N", "N", "N", "N", "N", "Ga", "Ga", "Ga", "Ga", "Ga", "Ga", "Ga", "N", "N", "N", "N", "N", "N", "N", "Al", "Al", "Al", "Al", "Al", "Al", "Al", "N", "N", "N", "N", "N", "N", "N", "Ge", "Ge", "Ge", "Ge", "Rh", "Rh", "Rh", "Rh", "Rh", "Rh", "Rh", "Rh", "Ge", "Ge", "Ge", "Ge", "Rh", "Rh", "Rh", "Rh", "Rh", "Rh", "Rh", "Rh", "Ge", "Ge", "Ge", "Ge", "Rh", "Rh", "Rh", "Rh", "Rh", "Rh", "Rh", "Rh", "Ge", "Ge", "Ge", "Ge", "Rh", "Rh", "Rh", "Rh", "Rh", "Rh", "Rh", "Rh", "Ge", "Ge"], "cartesian_positions_angstrom": [[-5.036, 3.889, -15.49], [-1.867, 6.664, -15.37], [4.41, 5.799, -15.386], [1.31, 2.975, -15.268], [-3.663, 2.228, -14.308], [-0.383, 5.022, -14.209], [-3.952, 6.141, -14.036], [-7.299, 3.201, -14.054], [-1.152, 2.435, -13.131], [2.121, 5.244, -12.895], [-2.635, 4.299, -13.124], [0.565, 7.106, -13.027], [1.13, 3.069, -12.921], [4.524, 5.576, -12.933], [-5.057, 4.029, -12.69], [-1.734, 6.525, -12.242], [-1.527, 2.704, -10.626], [3.082, 5.436, -10.53], [-3.193, 5.402, -10.502], [-4.738, 2.806, -10.504], [0.077, 5.445, -10.558], [1.639, 2.677, -10.452], [6.264, 5.45, -10.398], [-1.558, 6.307, -9.931], [0.039, 3.634, -9.952], [-1.606, 0.905, -9.913], [1.566, 6.42, -9.898], [-3.102, 3.603, -9.916], [3.162, 3.632, -9.87], [-6.338, 3.62, -9.825], [0.003, 3.636, -7.978], [-1.592, 0.918, -7.95], [-3.126, 3.619, -7.956], [1.569, 6.377, -7.943], [3.151, 3.64, -7.92], [-6.299, 3.633, -7.885], [-1.572, 6.343, -7.926], [0.002, 5.448, -7.287], [-0.022, -0.012, -7.277], [-3.14, 5.438, -7.28], [1.568, 2.737, -7.27], [-4.708, 2.736, -7.264], [-1.556, 2.727, -7.278], [3.136, 5.458, -7.272], [-4.714, 2.727, -5.374], [-3.144, 5.444, -5.38], [-1.567, 2.726, -5.384], [0.001, 5.447, -5.384], [-0.009, -0.003, -5.378], [1.57, 2.731, -5.378], [3.143, 5.452, -5.38], [-6.295, 3.633, -4.813], [3.148, 3.633, -4.81], [-3.141, 3.632, -4.806], [-1.572, 6.354, -4.81], [-1.574, 0.911, -4.807], [0.0, 3.636, -4.806], [1.57, 6.358, -4.808], [-6.291, 3.632, -2.846], [3.145, 3.632, -2.846], [-3.145, 3.632, -2.846], [-1.573, 6.356, -2.846], [-1.573, 0.908, -2.846], [0.0, 3.632, -2.846], [1.573, 6.356, -2.846], [-4.718, 2.724, -2.178], [-3.145, 5.448, -2.178], [-1.573, 2.724, -2.178], [0.0, 5.448, -2.178], [0.0, 0.0, -2.178], [1.573, 2.724, -2.178], [3.145, 5.448, -2.178], [-4.718, 2.724, -0.286], [-3.145, 5.448, -0.286], [-1.573, 2.724, -0.286], [0.0, 5.448, -0.286], [0.0, 0.0, -0.286], [1.573, 2.724, -0.286], [3.145, 5.448, -0.286], [-6.291, 3.632, 0.286], [3.145, 3.632, 0.286], [-3.145, 3.632, 0.286], [-1.573, 6.356, 0.286], [-1.573, 0.908, 0.286], [0.0, 3.632, 0.286], [1.573, 6.356, 0.286], [-6.291, 3.632, 2.252], [3.145, 3.632, 2.252], [-3.145, 3.632, 2.252], [-1.573, 6.356, 2.252], [-1.573, 0.908, 2.252], [0.0, 3.632, 2.252], [1.573, 6.356, 2.252], [-4.718, 2.724, 2.919], [-3.145, 5.448, 2.919], [-1.573, 2.724, 2.919], [0.0, 5.448, 2.919], [0.0, 0.0, 2.919], [1.573, 2.724, 2.919], [3.145, 5.448, 2.919], [-4.72, 2.726, 4.819], [-3.149, 5.45, 4.823], [-1.574, 2.725, 4.817], [0.0, 5.449, 4.818], [0.0, 0.003, 4.82], [1.57, 2.728, 4.816], [3.142, 5.448, 4.817], [-6.29, 3.641, 5.382], [3.136, 3.635, 5.393], [-3.145, 3.63, 5.375], [-1.571, 6.356, 5.376], [-1.578, 0.908, 5.38], [-0.001, 3.634, 5.389], [1.574, 6.357, 5.387], [-1.574, 0.907, 7.347], [-3.15, 3.625, 7.341], [-6.292, 3.652, 7.354], [-1.57, 6.357, 7.344], [-0.002, 3.64, 7.362], [1.579, 6.363, 7.358], [3.119, 3.631, 7.369], [-3.157, 5.446, 7.959], [-7.861, 2.729, 7.968], [-4.726, 2.731, 7.995], [-1.573, 2.722, 8.003], [0.009, 5.459, 8.013], [3.152, 5.448, 8.034], [1.545, 2.732, 8.066], [-3.125, 5.417, 9.846], [-1.525, 8.153, 9.86], [-1.592, 2.738, 9.902], [-4.734, 2.77, 9.906], [-0.001, 5.503, 9.919], [3.164, 5.444, 9.936], [1.498, 2.7, 10.004], [-1.606, 6.361, 10.352], [-3.149, 3.626, 10.389], [-1.517, 0.912, 10.453], [3.12, 3.591, 10.446], [-6.304, 3.609, 10.481], [1.615, 6.385, 10.472], [-0.072, 3.712, 10.537], [3.489, 3.263, 12.286], [-1.09, 0.672, 12.326], [-0.742, 4.082, 12.392], [1.813, 6.799, 12.379], [-1.969, 6.425, 12.476], [-3.226, 3.798, 12.507], [-6.356, 3.027, 12.676], [3.314, 5.321, 13.649], [0.016, 2.281, 13.747], [0.182, 5.864, 13.941], [-5.066, 5.083, 14.378], [-1.878, 7.869, 14.855], [-1.964, 1.71, 15.018], [1.394, 4.152, 15.15], [-2.682, 5.55, 14.878], [-5.744, 2.847, 15.12], [-1.074, 3.924, 15.674], [2.096, 6.544, 15.838], [0.781, 1.867, 16.414], [3.739, 4.398, 16.334], [-0.484, 6.394, 16.682], [-3.756, 3.761, 16.522], [1.203, 4.397, 17.593], [-1.944, 1.669, 17.432], [2.782, 2.579, 17.796], [5.903, 5.327, 17.638], [-1.202, 3.957, 18.091], [1.986, 6.712, 18.232], [-2.713, 5.806, 18.362], [-5.908, 3.044, 18.421], [0.205, 2.316, 19.22], [3.424, 5.034, 19.188], [-0.148, 5.907, 19.465], [-3.208, 3.203, 19.431], [2.879, 2.499, 20.231], [6.01, 5.213, 20.17], [1.289, 4.26, 20.568], [-1.819, 1.556, 20.638], [-2.633, 5.663, 20.849], [-5.783, 2.95, 20.857], [-1.086, 3.856, 21.25], [2.075, 6.575, 21.107], [0.666, 1.829, 21.993], [3.807, 4.624, 21.923], [-0.511, 6.443, 22.16], [-3.729, 3.694, 22.184], [1.159, 4.4, 23.036], [-1.99, 1.717, 23.14], [2.73, 2.62, 23.44], [5.906, 5.376, 23.289]]}}], "notes_on_the_results": {"notes": ["the search could add or remove atoms at the chemical potentials given, as if from a reservoir, and the interface energy includes what that gained; had the two crystals been their only source, with pure elements left over or the alloy's proportions shifted, the same cells would give 2.35 J/m², or less if those elements reacted in turn"]}, "run_times": ["structure search with the learned potential PET-MAD, 2 runs (192 to 213 atoms): 790 to 904 s each on 16 vCPUs (Intel Xeon).", "r²SCAN relaxation in our DFT code, 2 runs (192 to 213 atoms): 1,095 to 1,359 s each on 16 vCPUs (Intel Xeon).", "r²SCAN single point in our DFT code (213 atoms): 2,646 s on 16 vCPUs (Intel Xeon).", "r²SCAN single point in our DFT code (192 atoms): 369 s on 16 vCPUs (Intel Xeon)."]}